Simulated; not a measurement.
{"material": "amorphous Ge₂₅Ga₂₀As₆Se₄₉", "nominal_atomic_percent": {"As": 6.0, "Ga": 20.0, "Ge": 25.0, "Se": 49.0}, "how_its_cells_were_made": "A learned potential (a NEP) cooled 6 melts of about 100 atoms (starting temperature 1200 K) at 0.7 K/ps, under 0.3 GPa, and another, PET-MAD, annealed them. VASP, in r²SCAN+rVV10 without spin, then relaxed each glass's atoms and volume at 0 K. The melts were cooled under a load, which was chosen to bring six trial glasses near their measured densities. So fast a quench leaves more disorder than a real glass has, and the composition may really crystallise or unmix.", "cell": "Number 6 of 6. One cell's values scatter about the glass's.", "atoms_in_the_cell": {"As": 6, "Ga": 20, "Ge": 25, "Se": 49}, "structure": {"method": "A learned potential's quench, last relaxed in r²SCAN+rVV10 by our DFT code.", "cubic_cell_side_angstrom": 13.758, "positions_angstrom": {"As": [[10.87, 4.62, 10.77], [12.52, 11.77, 6.32], [13.28, 11.2, 2.71], [9.94, 0.06, 8.31], [10.94, 6.75, 9.52], [12.74, 13.1, 4.21]], "Ga": [[3.09, 11.47, 11.9], [12.2, 6.85, 0.28], [8.98, 12.08, 9.73], [1.86, 10.45, 3.04], [5.99, 4.08, 0.12], [1.57, 1.78, 7.69], [0.01, 6.6, 3.78], [11.3, 12.75, 13.39], [8.79, 2.24, 8.42], [3.67, 6.87, 2.59], [12.37, 2.05, 1.11], [6.6, 4.39, 10.21], [3.49, 8.63, 9.71], [6.16, 2.54, 3.67], [8.34, 11.66, 13.76], [2.59, 4.51, 5.06], [5.23, 11.5, 8.5], [7.77, 5.23, 6.37], [13.01, 4.81, 11.91], [5.01, 2.74, 7.34]], "Ge": [[5.43, 13.54, 1.29], [9.6, 12.07, 6.43], [1.71, 13.48, 0.85], [13.01, 5.97, 8.4], [1.14, 11.33, 6.85], [11.26, 9.68, 2.44], [11.7, 8.48, 11.29], [13.57, 12.03, 0.35], [8.13, 8.95, 2.63], [9.05, 1.07, 1.33], [5.31, 10.68, 1.6], [1.49, 4.84, 8.91], [7.29, 13.17, 5.92], [12.36, 13.47, 8.31], [1.27, 0.63, 4.24], [6.68, 9.67, 10.73], [9.22, 5.48, 12.36], [6.81, 6.68, 3.08], [0.96, 7.71, 5.76], [9.88, 7.35, 4.19], [1.73, 10.19, 8.99], [13.44, 10.21, 10.4], [2.86, 5.32, 12.39], [12.25, 3.96, 6.8], [10.57, 4.48, 2.51]], "Se": [[9.6, 4.3, 7.57], [1.87, 5.23, 2.85], [0.95, 10.4, 12.68], [1.24, 3.61, 11.45], [7.21, 13.72, 13.32], [5.8, 4.99, 7.88], [7.12, 1.74, 6.73], [4.37, 9.41, 11.94], [3.04, 12.21, 9.6], [9.93, 12.38, 1.72], [2.19, 13.47, 6.39], [2.6, 6.24, 6.76], [13.68, 7.15, 12.17], [13.06, 12.6, 10.43], [7.17, 0.33, 3.59], [1.01, 1.93, 1.25], [9.9, 7.33, 13.75], [0.78, 3.06, 5.75], [12.72, 4.52, 0.78], [7.72, 2.33, 10.5], [13.31, 8.09, 1.97], [2.36, 9.76, 5.34], [11.14, 9.35, 4.82], [4.8, 3.69, 11.84], [10.96, 1.33, 13.05], [13.31, 8.27, 7.55], [7.72, 4.42, 3.94], [5.55, 9.05, 8.49], [11.87, 5.42, 4.64], [4.95, 6.88, 4.57], [3.47, 13.58, 13.01], [3.55, 1.98, 8.99], [6.6, 12.32, 10.29], [2.84, 12.68, 2.89], [8.28, 7.52, 6.02], [9.94, 11.32, 11.95], [11.08, 2.08, 3.11], [8.37, 3.85, 0.17], [9.28, 10.33, 8.16], [7.52, 6.46, 11.02], [5.45, 6.34, 0.96], [3.13, 9.01, 1.55], [6.39, 10.24, 3.71], [5.19, 12.13, 6.24], [7.2, 9.55, 0.27], [3.25, 6.27, 10.07], [4.94, 2.46, 1.57], [4.16, 2.64, 5.07], [13.26, 1.85, 8.89]]}}, "density": {"method": "The volume that VASP's r²SCAN+rVV10 gave after the learned potential's quench.", "known_error": "It was about 4% under the measured density in 32 chalcogenide glasses and films.", "g_per_cm3": 4.8}, "thermal_conductivity": {"method": "Calculated by the harmonic theory of Allen and Feldman, in r²SCAN+rVV10 without spin, by our plane-wave PAW DFT code. That relaxed the cell's atoms again at its volume, to 0.003 eV/Å, and found its force constants by perturbation theory, at 420 eV and Γ. They were interpolated to 4×4×4 wavevectors, with the long-ranged forces of the Born charges. A mode's diffusivity sums its couplings to the others by the heat flux, and we gave that sum's delta function a Gaussian's standard deviation of 0.45 meV, which is four spacings of the lower half of the modes. The modes have Bose–Einstein statistics, and the structure is frozen at every temperature. Anharmonicity, the long free paths of sound waves, any electrons' heat and a film's interfaces are left out.", "known_error": "It usually reads low, and it failed its check on changes. For about 35 chalcogenide glasses and films at room temperature, it gave a median of about 0.75 of the measured value, and 0.6 to 1.15 for eight in ten. Most bulk selenides read about 0.7, as did Ge₂Sb₂Te₅, the best-measured film, while one laboratory's films and two Te-rich glasses mostly read high. It followed the changes among bulk Ge–Ga–Se glasses, but among like tellurides it did worse than assuming none. Other temperatures are unchecked, and many such glasses soften or crystallise below 600 K.", "at_300_k_w_per_m_k": 0.232, "along_x_y_and_z_at_300_k_w_per_m_k": [0.251, 0.217, 0.228], "by_temperature_w_per_m_k": {"100 K": 0.2, "150 K": 0.218, "200 K": 0.226, "250 K": 0.23, "300 K": 0.232, "400 K": 0.235, "500 K": 0.236, "600 K": 0.236}}, "dielectric_response": {"method": "Perturbation theory in r²SCAN+rVV10 by our DFT code, on one shifted k-point, with the ions' part from the harmonic modes at Γ. One soft mode can dominate that part in a cell.", "known_error": "These weren't checked against measurements, and defect levels in a quenched cell's gap can inflate them. In 99 chalcogenide cells the electronic constant was a median 6% above that of a method in VASP, and the static one 9%. In this cell, the program warned that the k-points may be too few for this response.", "electronic_dielectric_constant": 10.1, "static_dielectric_constant": 18.5, "mean_born_charges_e": {"As": -0.36, "Ga": 2.58, "Ge": 2.02, "Se": -2.04}}, "run_times": ["r²SCAN+rVV10 relaxation, perturbation theory with a field and Allen–Feldman sums in our DFT code (100 atoms): 3,170 s on 16 vCPUs (AMD EPYC)."]}